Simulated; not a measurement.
{"formula": "Ca2Rh2As", "space_group": "Fdd2", "property": "plasma frequency and Fermi velocity", "method": {"name": "r²SCAN", "program": "The DFT code and BoltzTraP2 26.3.1", "known_error": "In our tests on 28 metals, its plasma frequencies missed the measured ones by 13% in the median and were mostly too high, most of all in the magnets Fe and FeSn, at 1.7 and 2.6 times the measured."}, "notes": ["BoltzTraP2 interpolated the bands from 195 irreducible k-points. The sums over the Fermi surface are at 300 K, without spin–orbit coupling. The plasma frequency is Drude's, unscreened. All electrons are taken to have one mean free path λ, which isn't calculated. Correlations that make electrons heavier are left out."], "values": {"plasma_frequency_eV": 2.02, "rms_fermi_velocity_1e5_m_per_s": 3.25, "resistivity_times_mean_free_path_1e-16_ohm_m2": 42.8, "lowest_plasma_frequency_eV": 1.72, "highest_plasma_frequency_eV": 2.44, "resistivity_times_mean_free_path_along_best_axis_1e-16_ohm_m2": 30.1, "resistivity_times_mean_free_path_along_worst_axis_1e-16_ohm_m2": 58.7}, "structure": {"cell": {"a": 9.958, "b": 15.118, "c": 5.517}, "sites": [["Ca", "16b", 0.0806, 0.2032, 0], ["Rh", "16b", 0.0912, 0.1312, 0.4968], ["As", "8a", 0, 0, 0.3048]], "relaxed_in": "r²SCAN", "starting_structure": "a calculated one, made by putting other elements into a structure from the Materials Project or the Crystallography Open Database and relaxing it with the learned potential PET-OMat"}, "ground_state": {"method": "r²SCAN", "program": "dft", "energy_above_hull_meV_per_atom": 42, "magnetic_order": "none"}, "notes_on_the_results": {"notes": ["The plasma frequency is 2.44 eV along a, 1.83 along b and 1.72 along c, with a root mean square of 2.02. On their own k-mesh, these sums have 0.31 states per eV and atom at the Fermi level.", "The resistivity times λ is 30.1 × 10⁻¹⁶ Ω m² along a, 50.3 along b and 58.7 along c, with a harmonic mean of 42.8."]}, "run_times": {"this_property": ["r²SCAN single point with band energies, 3 runs (10 atoms, 240 k-points): from 16 s (bands at 72 k-points) to 32 s (bands at 320 k-points) on 16 vCPUs (AMD EPYC), summing to 64 s.", "BoltzTraP2, band interpolation and Boltzmann transport, 2 runs (10 atoms, 4 bands): 3 s (72 irreducible k-points) and 3 s (195 irreducible k-points) on 4 vCPUs (Intel Xeon).", "Together these used 17 vCPU-minutes."]}}